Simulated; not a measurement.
{"series": "Responses to fields and strains: Fluorite oxides with 1 La on cation sites, 1 Gd on cation sites and 1 anion vacancy, in a cell of 32 formula units, stress-free", "what_changes": "the host", "about": "These values are gathered from the members' own records, and the series may have further members that aren't given here. A pair of members is compared in the methods that have both. The methods disagree on it if two put it in opposite orders, each by more than any stated margin, and it's otherwise too close to tell if one is within that margin. Signs are counted likewise. A percentage is null where the mean size is within the margin. Agreement between methods doesn't show that they're right.", "quantities": [{"quantity": "the polar phase's mean static permittivity", "methods_and_checks": ["DFT, for one domain at 0 K, from structures that the learned potential PET-MAD proposed. Each functional has its own relaxations. Against measurements, the static permittivity of stress-free cells in r²SCAN+rVV10 had errors of −31 to +145% (8 values) in HfO2 and its alloys and −11 to +27% (6 values) in ZrO2 and its alloys."], "members": [{"member": "Hf0.5Zr0.5O2", "r²SCAN+rVV10": 23.4, "r²SCAN": 24.2, "PBEsol": 24.8, "LDA": 23.3, "HSE06": 23.4}, {"member": "HfO2", "r²SCAN+rVV10": 21.5, "r²SCAN": 22.2, "PBEsol": 22.8, "LDA": 21.6, "HSE06": 21.5}, {"member": "ZrO2", "r²SCAN+rVV10": 25.6, "r²SCAN": 26.5, "PBEsol": 26.9, "LDA": 25.2, "HSE06": 25.5}], "agreement": {"margin": 0.3, "all methods": {"on_each_member's_sign": {"agree": 3, "disagree": 0}, "on_each_pair's_order": {"agree": 3, "disagree": 0}}, "r²SCAN against r²SCAN+rVV10": {"on_each_member's_sign": {"agree": 3, "disagree": 0}, "on_each_pair's_order": {"agree": 3, "disagree": 0}, "mean_difference": 0.8, "mean_absolute_difference_as_percent_of_the_mean_size": 3.4, "mean_absolute_difference_in_changes_between_members_as_percent_of_their_mean_size": 4.9}, "PBEsol against r²SCAN+rVV10": {"on_each_member's_sign": {"agree": 3, "disagree": 0}, "on_each_pair's_order": {"agree": 3, "disagree": 0}, "mean_difference": 1.33, "mean_absolute_difference_as_percent_of_the_mean_size": 5.7, "mean_absolute_difference_in_changes_between_members_as_percent_of_their_mean_size": 2.4}, "LDA against r²SCAN+rVV10": {"on_each_member's_sign": {"agree": 3, "disagree": 0}, "on_each_pair's_order": {"agree": 3, "disagree": 0}, "mean_difference": -0.133, "mean_absolute_difference_as_percent_of_the_mean_size": 0.9, "mean_absolute_difference_in_changes_between_members_as_percent_of_their_mean_size": 12.2}, "HSE06 against r²SCAN+rVV10": {"on_each_member's_sign": {"agree": 3, "disagree": 0}, "on_each_pair's_order": {"agree": 3, "disagree": 0}, "mean_difference": -0.0333, "mean_absolute_difference_as_percent_of_the_mean_size": 0.1, "mean_absolute_difference_in_changes_between_members_as_percent_of_their_mean_size": 2.4}}}, {"quantity": "the polar phase's e33, in C/m²", "methods_and_checks": ["DFT, for one domain at 0 K, from structures that the learned potential PET-MAD proposed. Each functional has its own relaxations. Signs are for an axis along the polarisation, as counted from the fluorite structure. This quantity wasn't checked against measurements in HfO2 or ZrO2."], "members": [{"member": "Hf0.5Zr0.5O2", "r²SCAN+rVV10": -1.61, "r²SCAN": -1.43, "PBEsol": -1.5, "LDA": -1.71, "HSE06": -1.38}, {"member": "HfO2", "r²SCAN+rVV10": -1.52, "r²SCAN": -1.38, "PBEsol": -1.43, "LDA": -1.59, "HSE06": -1.38}, {"member": "ZrO2", "r²SCAN+rVV10": -1.76, "r²SCAN": -1.55, "PBEsol": -1.63, "LDA": -1.89, "HSE06": -1.45}], "agreement": {"margin": 0.015, "all methods": {"on_each_member's_sign": {"agree": 3, "disagree": 0}, "on_each_pair's_order": {"agree": 2, "disagree": 0, "too_close_to_tell": 1}}, "r²SCAN against r²SCAN+rVV10": {"on_each_member's_sign": {"agree": 3, "disagree": 0}, "on_each_pair's_order": {"agree": 3, "disagree": 0}, "mean_difference": 0.177, "mean_absolute_difference_as_percent_of_the_mean_size": 10.8, "mean_absolute_difference_in_changes_between_members_as_percent_of_their_mean_size": 29.2}, "PBEsol against r²SCAN+rVV10": {"on_each_member's_sign": {"agree": 3, "disagree": 0}, "on_each_pair's_order": {"agree": 3, "disagree": 0}, "mean_difference": 0.11, "mean_absolute_difference_as_percent_of_the_mean_size": 6.7, "mean_absolute_difference_in_changes_between_members_as_percent_of_their_mean_size": 16.7}, "LDA against r²SCAN+rVV10": {"on_each_member's_sign": {"agree": 3, "disagree": 0}, "on_each_pair's_order": {"agree": 3, "disagree": 0}, "mean_difference": -0.1, "mean_absolute_difference_as_percent_of_the_mean_size": 6.1, "mean_absolute_difference_in_changes_between_members_as_percent_of_their_mean_size": 25.0}, "HSE06 against r²SCAN+rVV10": {"on_each_member's_sign": {"agree": 3, "disagree": 0}, "on_each_pair's_order": {"agree": 2, "disagree": 0, "too_close_to_tell": 1}, "mean_difference": 0.227, "mean_absolute_difference_as_percent_of_the_mean_size": 13.9, "mean_absolute_difference_in_changes_between_members_as_percent_of_their_mean_size": 70.8}}}, {"quantity": "the polar phase's d33 with its plane clamped, in pm/V", "methods_and_checks": ["DFT, for one domain at 0 K, from structures that the learned potential PET-MAD proposed. Each functional has its own relaxations. Signs are for an axis along the polarisation, as counted from the fluorite structure. This quantity wasn't checked against measurements in HfO2 or ZrO2."], "members": [{"member": "Hf0.5Zr0.5O2", "r²SCAN+rVV10": -4.49, "r²SCAN": -3.95, "PBEsol": -4.32, "LDA": -4.78, "HSE06": -3.67}, {"member": "HfO2", "r²SCAN+rVV10": -4.06, "r²SCAN": -3.66, "PBEsol": -3.98, "LDA": -4.26, "HSE06": -3.6}, {"member": "ZrO2", "r²SCAN+rVV10": -5.07, "r²SCAN": -4.39, "PBEsol": -4.81, "LDA": -5.42, "HSE06": -3.94}], "agreement": {"margin": 0.05, "all methods": {"on_each_member's_sign": {"agree": 3, "disagree": 0}, "on_each_pair's_order": {"agree": 3, "disagree": 0}}, "r²SCAN against r²SCAN+rVV10": {"on_each_member's_sign": {"agree": 3, "disagree": 0}, "on_each_pair's_order": {"agree": 3, "disagree": 0}, "mean_difference": 0.54, "mean_absolute_difference_as_percent_of_the_mean_size": 11.9, "mean_absolute_difference_in_changes_between_members_as_percent_of_their_mean_size": 27.7}, "PBEsol against r²SCAN+rVV10": {"on_each_member's_sign": {"agree": 3, "disagree": 0}, "on_each_pair's_order": {"agree": 3, "disagree": 0}, "mean_difference": 0.17, "mean_absolute_difference_as_percent_of_the_mean_size": 3.7, "mean_absolute_difference_in_changes_between_members_as_percent_of_their_mean_size": 17.8}, "LDA against r²SCAN+rVV10": {"on_each_member's_sign": {"agree": 3, "disagree": 0}, "on_each_pair's_order": {"agree": 3, "disagree": 0}, "mean_difference": -0.28, "mean_absolute_difference_as_percent_of_the_mean_size": 6.2, "mean_absolute_difference_in_changes_between_members_as_percent_of_their_mean_size": 14.9}, "HSE06 against r²SCAN+rVV10": {"on_each_member's_sign": {"agree": 3, "disagree": 0}, "on_each_pair's_order": {"agree": 3, "disagree": 0}, "mean_difference": 0.803, "mean_absolute_difference_as_percent_of_the_mean_size": 17.7, "mean_absolute_difference_in_changes_between_members_as_percent_of_their_mean_size": 66.3}}}, {"quantity": "the tetragonal phase's mean static permittivity", "methods_and_checks": ["DFT, for one domain at 0 K, from structures that the learned potential PET-MAD proposed. Each functional has its own relaxations. Against measurements, the static permittivity of stress-free cells in r²SCAN+rVV10 had errors of −31 to +145% (8 values) in HfO2 and its alloys and −11 to +27% (6 values) in ZrO2 and its alloys."], "members": [{"member": "Hf0.5Zr0.5O2", "note": "In every method the tetragonal cell has distorted with the cell's own period, and only 50 to 57% of the Hf and Zr that could have eight bonds keep them. That can halve its permittivity. In r²SCAN+rVV10 the tetragonal cell would deform if it were wholly free, so its permittivity is only that of a held cell. The other methods weren't tested for that. The tetragonal phase's ions don't respond linearly to fields of ±1 MV/cm in r²SCAN+rVV10, so its linear values may hold only for much smaller ones.", "PBEsol": 36.6, "LDA": 33.4, "HSE06": 37.2}, {"member": "HfO2", "note": "In every method the tetragonal cell has distorted with the cell's own period, and only 27 to 34% of the Hf and Zr that could have eight bonds keep them. That can halve its permittivity.", "r²SCAN+rVV10": 29.1, "r²SCAN": 30.8, "PBEsol": 31.3, "LDA": 28.1, "HSE06": 30.0}, {"member": "ZrO2", "r²SCAN+rVV10": 46.8, "r²SCAN": 54.0, "PBEsol": 50.3, "LDA": 38.9, "HSE06": 49.5}]}, {"quantity": "the monoclinic phase's mean static permittivity", "methods_and_checks": ["DFT, for one domain at 0 K, from structures that the learned potential PET-MAD proposed. Each functional has its own relaxations. Against measurements, the static permittivity of stress-free cells in r²SCAN+rVV10 had errors of −31 to +145% (8 values) in HfO2 and its alloys and −11 to +27% (6 values) in ZrO2 and its alloys."], "members": [{"member": "Hf0.5Zr0.5O2", "r²SCAN+rVV10": 18.9, "r²SCAN": 19.4, "PBEsol": 19.9, "LDA": 18.8, "HSE06": 18.7}, {"member": "HfO2", "r²SCAN+rVV10": 17.8, "r²SCAN": 18.2, "PBEsol": 18.7, "LDA": 17.9, "HSE06": 17.6}, {"member": "ZrO2", "r²SCAN+rVV10": 20.2, "r²SCAN": 20.6, "PBEsol": 21.1, "LDA": 19.8, "HSE06": 19.8}], "agreement": {"margin": 0.2, "all methods": {"on_each_member's_sign": {"agree": 3, "disagree": 0}, "on_each_pair's_order": {"agree": 3, "disagree": 0}}, "r²SCAN against r²SCAN+rVV10": {"on_each_member's_sign": {"agree": 3, "disagree": 0}, "on_each_pair's_order": {"agree": 3, "disagree": 0}, "mean_difference": 0.433, "mean_absolute_difference_as_percent_of_the_mean_size": 2.3, "mean_absolute_difference_in_changes_between_members_as_percent_of_their_mean_size": 4.2}, "PBEsol against r²SCAN+rVV10": {"on_each_member's_sign": {"agree": 3, "disagree": 0}, "on_each_pair's_order": {"agree": 3, "disagree": 0}, "mean_difference": 0.933, "mean_absolute_difference_as_percent_of_the_mean_size": 4.9, "mean_absolute_difference_in_changes_between_members_as_percent_of_their_mean_size": 4.2}, "LDA against r²SCAN+rVV10": {"on_each_member's_sign": {"agree": 3, "disagree": 0}, "on_each_pair's_order": {"agree": 3, "disagree": 0}, "mean_difference": -0.133, "mean_absolute_difference_as_percent_of_the_mean_size": 1.1, "mean_absolute_difference_in_changes_between_members_as_percent_of_their_mean_size": 20.8}, "HSE06 against r²SCAN+rVV10": {"on_each_member's_sign": {"agree": 3, "disagree": 0}, "on_each_pair's_order": {"agree": 3, "disagree": 0}, "mean_difference": -0.267, "mean_absolute_difference_as_percent_of_the_mean_size": 1.4, "mean_absolute_difference_in_changes_between_members_as_percent_of_their_mean_size": 8.3}}}]}